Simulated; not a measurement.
{"formula": "La2Ni3Ga5", "space_group": "Ibam", "property": "magnetic ground state among collinear orders", "method": {"name": "r²SCAN", "program": "dft", "known_error": "On metals of V to Ni other than oxides and halides in our tests, it told rightly whether a magnet has a net moment or is an antiferromagnet in 82 of 96, made strong magnets' net moments 14% too large on average, and gave moments to 13 of 22 that have no magnetic order. Its competing phases and elements may have used any of our builds. Put on one zero, their energies agreed within 0.13 meV per atom in nine of ten, but about one magnetic run in fifty ended in another state."}, "notes": ["The moments are spins alone, and a site's is that within a sphere whose radius is about 0.4 of its atom's shortest bond.", "A label such as Ni1 counts that element's sites, in the structure's order.", "Moments that are too large can reverse the polarisation's sign, as they do in iron.", "In our tests r²SCAN made most magnetic metals' net moments too large, a few by over half. A weak moment can be several times too large, and even a large one may not be real."], "caution": "Some of these results are doubtful; see the notes after them.", "structure": {"cell": {"a": 10.138, "b": 12.408, "c": 5.662}, "sites": [["La", "8j", 0.2249, 0.3642, 0], ["Ni", "4a", 0, 0, 0.25], ["Ni", "8j", 0.1017, 0.6389, 0], ["Ga", "4b", 0.5, 0, 0.25], ["Ga", "8g", 0, 0.2189, 0.25], ["Ga", "8j", 0.1563, 0.0961, 0]], "relaxed_in": "r²SCAN", "starting_structure": "a calculated one from the Alexandria database"}, "values": {"magnetic_order": "ferromagnetic", "kind_of_order_is_decided_in_this_method": false, "net_moment_μB_per_formula_unit": 0.27, "magnetisation_T": 0.018, "site_moments_μB": {"Ni1": 0.25}, "spin_polarisation_at_fermi_level_percent": -5, "list_of_orders": [{"order": "parallel spins", "energy_meV_per_magnetic_atom": 0}, {"order": "spins opposed in half of the Ni1–Ni1 pairs at 8.01 Å", "energy_meV_per_magnetic_atom": 0.4}, {"order": "spins opposed in all of the Ni1–Ni1 pairs at 8.01 Å", "energy_meV_per_magnetic_atom": 0.7}, {"order": "no moments", "energy_meV_per_magnetic_atom": 5.3}]}, "ground_state": {"method": "r²SCAN", "program": "dft", "energy_above_hull_meV_per_atom": 18}, "notes_on_the_results": {"notes": ["By their coarse meshes of k-points, the list's energies can be several meV off.", "The polarisation is averaged over about 0.1 eV, and is negative since it favours the minority spin.", "The magnetic order is undecided, since the lowest states are too close to rank with confidence. The values are for one of them. DFT often gives a metal weak moments that the real one lacks, so this one's may not be real.", "This is the lowest state found from eight collinear starts. The list's distances and energies, per magnetic atom, are from rougher runs with fewer k-points, on the structure relaxed from parallel spins. With the full k-points, and relaxed only where that promised a gain, the best other state lies 0.2 meV per magnetic atom higher. The atoms that count as magnetic here are 1/3 of the Ni."]}}